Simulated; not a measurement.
{"property": "adsorption energy", "adsorbate": "CH2F2", "adsorbate_name": "difluoromethane", "adsorbate_formula": "CH2F2", "surface": "Ir(111), with a quarter layer of O in fcc hollows (2×2)", "series": ["Adsorption of the fluoromethanes on Ir(111), with a quarter layer of O in fcc hollows (2×2), changing the number of F", "Adsorption of compounds of C on Ir(111), with a quarter layer of O in fcc hollows (2×2), changing the ligands"], "definition": "The energy of the slab with one adsorbate, less those of the relaxed clean slab and the free adsorbate, so that a negative one means binding. It has no zero-point, thermal or spin–orbit term.", "method": "Plane-wave PAW DFT, with a dipole correction and Gaussian smearing of 0.2 eV, extrapolated to none. r²SCAN+rVV10 relaxed the slabs at a cutoff of 570 eV with a shifted 2×2 mesh, and their energies are single points with a shifted 3×3 mesh. rev-vdW-DF2 and vdW-DF2 each relaxed the lowest structure and its references again, with no search of its own (so a looser form may be lower in it) and with the slab scaled to its own lattice, at 510 eV (570 for vdW-DF2). The free adsorbate is in a box, at Γ with 0.01 eV of smearing. The DFT code's cutoffs are the middle of a smooth edge, and its single points have its search for lower electronic states. The slab's runs have no spin.", "slab": "The slab was cut from the bulk crystal, with 4 atomic layers. The lowest 2 are held at the bulk's places. Its cell has 64 Ir and 4 O, and one adsorbate on one side, which is 0.98 per nm².", "search": "The learned potential PET-MAD with D3 and another learned potential proposed poses from 208 starts and 48 further moves. DFT took a few steps in 10 trials, and went on to relax 4. The search was for the whole molecule, and didn't look for its reactions, whose products may lie much lower. Starts were put in contact, so a barrier may lie between the gas and a structure here.", "known_errors": "This sort of face wasn't checked against measurements. On others r²SCAN+rVV10 mostly bound small adsorbates too strongly, with mean errors of 23% for atoms, radicals and CO on bare metals, 31% for other molecules there and 41% on bare conducting compounds. Against the RPA on its own structures, on Cu, Ru, Mo and TiN, r²SCAN+rVV10 bound molecules more strongly by 0.42 eV on average (44%, in 38 cases), and atoms and radicals by 0.45 eV (12%, in 17). rev-vdW-DF2 did so by 21% and 13%. In 70 random cases, two searches that were at least as thorough as this one differed by over 0.05 eV in five (by up to 1.2 eV, or about 50%), and in a sixth only one of them found a minimum with the molecule whole. So a lower structure is missed in a few per cent or more. In 25 cases, 1.3 to 2 times the area moved the energy by 0.02 eV on average (1%), and 0.19 at most. On ten metallic faces two more held layers moved CO's and O's energies by 0.06 eV on average (2%), and by 0.13 at most. ", "adsorption_energy_eV": {"r²SCAN+rVV10": -0.4, "rev-vdW-DF2": -0.27, "vdW-DF2": -0.29}, "agreement": "The 3 functionals agree on the sign. They span 0.13 eV, or 32% of r²SCAN+rVV10's value.", "in_r²SCAN+rVV10": {"geometry": {"about": "A bond here is a distance within 0.4 Å of the sum of two covalent radii, or 0.3 Å with H, and a partial one within about 0.7 Å.", "binding": "Its F is near enough to the surface's Ir for a long or partial bond.", "bonds_to_the_surface": {"adsorbate F (which had bonds to 1 C) to surface Ir": {"ang": [2.62], "bond_index_ICOBI": [0.05]}}, "height_of_its_lowest_F_over_the_outermost_O_ang": 1.36, "its_most_changed_bonds_free_and_adsorbed_ang": {"C–F": [[1.359, 1.384], [1.36, 1.352]], "C–H": [[1.092, 1.09], [1.092, 1.09]]}, "largest_move_in_the_slab_but_for_H_ang": {"Ir": 0.01}, "shortest_distance_to_its_periodic_images_ang": 8.89}, "parts_of_the_energy_eV": {"straining_the_slab": 0.01, "straining_the_adsorbate": 0.01, "joining_the_two_in_those_shapes": -0.42}, "rVV10's_term_within_the_whole_eV": -0.23, "bader_charges_e": {"net_on_the_adsorbate's_atoms": 0.0, "at_its_closest_bonds_before_and_after": {"adsorbate F (which had bonds to 1 C)": [-0.67, -0.68], "surface Ir": [-0.06, 0.02]}}, "dipole_of_the_free_adsorbate_debye": 1.88, "work_function_clean_and_covered_eV": [5.76, 5.13], "d_band_centre_of_the_clean_site_from_the_fermi_level_eV": {"Ir": -2.27}, "vibrations": {"about": "Harmonic and unscaled. The slab is fixed. Modes against the surface are rough, and those under 100 cm⁻¹ aren't listed.", "free_per_cm": [3103, 3029, 1525, 1446, 1267, 1182, 1109, 1067, 528], "adsorbed_per_cm": [3135, 3050, 1510, 1434, 1259, 1175, 1110, 987, 520, 157], "change_of_zero_point_energy_on_adsorption_eV": 0.02}, "structure": {"about": "In Å, from the slab's nearest atom, with z along the outward normal.", "cell_ang": [[10.844, 0.0, 0.0], [-5.422, 9.391, 0.0], [0.0, 0.0, 25.0]], "adsorbate": ["C -2.04 -1.00 2.20", "H -1.01 -1.15 1.86", "H -2.24 -1.35 3.21", "F -2.88 -1.71 1.35", "F -2.37 0.31 2.10"], "nearest_atoms_of_the_slab": ["O 0.00 0.00 0.00", "Ir -2.71 -1.57 -1.26", "Ir 0.01 -1.64 -1.21", "O -2.71 -4.69 0.00", "O -5.42 0.00 -0.01", "Ir -1.42 0.82 -1.21", "Ir -4.13 -3.88 -1.20", "Ir -5.43 -1.64 -1.20", "Ir -1.29 -3.88 -1.20", "Ir -4.01 0.82 -1.21"]}}, "as_the_other_functionals_relaxed_it": {"rev-vdW-DF2": {"lattice_longer_by_percent": 0.6, "binding": "No atom of it is within bonding distance of the surface, and it has no ordinary hydrogen bond.", "distance_from_its_F_to_Ir_ang": 2.85}, "vdW-DF2": {"lattice_longer_by_percent": 4.0, "binding": "No atom of it is within bonding distance of the surface, and it has no ordinary hydrogen bond.", "distance_from_its_F_to_Ir_ang": 3.05}}, "orbital_levels_from_the_vacuum_eV": {"about": "An empty level within 1.2 eV of the vacuum is left out.", "r²SCAN+rVV10": {"free_adsorbate": {"highest_filled": -8.54}}}, "runs_below": "They are those on the slab with its adsorbate, and any that ran out of memory. The references' had like inputs, and are left out with their warnings. The first steps were stopped after six on purpose, which the DFT code can call a failure.", "run_times": ["relaxations with a learned potential, and not DFT (73 atoms): 17 s on one shared H100.", "search for poses with the learned potential PET-MAD-S 1.6.0 and D3 (73 atoms): 928 s on 16 vCPUs (AMD EPYC).", "r²SCAN+rVV10 first steps from several poses in the DFT code, 3 runs (73 atoms): 503 to 1,119 s each on 8 vCPUs (AMD EPYC, Intel Xeon).", "r²SCAN+rVV10 relaxation, 3 runs (73 atoms): 562 to 1,288 s each on 8 vCPUs (AMD EPYC, Intel Xeon).", "r²SCAN+rVV10 forces at displaced structures, for vibrations, in the DFT code (73 atoms): 3,000 s on 8 vCPUs (Intel Xeon).", "run in the DFT code that needed more memory: 558 s on 8 vCPUs (AMD EPYC).", "r²SCAN+rVV10 single point (73 atoms): 445 s on 16 vCPUs (AMD EPYC).", "r²SCAN+rVV10 single point (73 atoms): 807 s on 8 vCPUs (Intel Xeon).", "rev-vdW-DF2 relaxation (73 atoms): 465 s on 8 vCPUs (Intel Xeon).", "rev-vdW-DF2 single point (73 atoms): 165 s on 8 vCPUs (Intel Xeon).", "vdW-DF2 relaxation (73 atoms): 331 s on 8 vCPUs (AMD EPYC).", "vdW-DF2 single point (73 atoms): 161 s on 8 vCPUs (AMD EPYC)."]}